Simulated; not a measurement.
{"formula": "MnFe4Ru", "space_group": "F-43m", "property": "Bader charges", "method": {"name": "r²SCAN, with Bader's analysis of the density", "program": "our DFT code", "known_error": "In our tests on over 100 crystals, our DFT code's and VASP's mean charges of an element differed by 0.01 e in the median, and by about 0.3 e at most, in perchlorates, where our DFT code's match a calculation with all the electrons."}, "notes": ["A Bader charge is not an oxidation state: in a salt it's usually smaller, and in an alloy it also counts how the atoms share the space.", "Our own script averages the atoms' charges, and gives any maximum of the density on a bond between two like atoms of a non-metal or metalloid to those atoms.", "Electrons between the atoms, as in an electride, count as an atom's unless the density has a maximum there.", "The remaining notes are on the crystal's structure and ground state.", "r²SCAN puts the magnetic metals Cr, Fe and Co too low in energy beside many of their compounds, so one that has been made can seem unstable, most of all where that element is among its competing phases.", "r²SCAN can give a metal moments that are too large, or that the real one lacks, and can choose the wrong order."], "caution": "The crystal's structure or ground state is in some doubt; see the notes after the results.", "values": {"mean_charges_e": {"Mn": 0.68, "Fe": -0.01, "Ru": -0.63}, "mean_basin_volumes_Å3": {"Mn": 11.8, "Fe": 11.6, "Ru": 18.0}}, "structure": {"cell": {"a": 6.731}, "sites": [["Mn", "4a", 0, 0, 0], ["Fe", "16e", 0.6241, 0.6241, 0.6241], ["Ru", "4c", 0.25, 0.25, 0.25]], "relaxed_in": "r²SCAN", "starting_structure": "a calculated one from the Alexandria database"}, "ground_state": {"method": "r²SCAN", "program": "our DFT code", "energy_above_hull_meV_per_atom": 151, "magnetic_order": "ferrimagnetic", "kind_of_order_is_decided_in_this_method": false}, "notes_on_the_results": {"notes": ["The remaining notes are on the crystal's structure and ground state.", "The magnetic order is undecided, since the lowest states are too close to rank with confidence.", "The ground state leaves out spin–orbit coupling, which is strong on Ru, and can change or remove the moments, and with them the order and any gap."]}, "run_times": {"this_property": ["Our DFT code, r²SCAN single point with Bader charges (6 atoms, 11×11×11 k-mesh, spin-polarised): 69 s on 4 vCPUs (Intel Xeon)."]}}